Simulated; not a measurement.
{"title": "Dissociative adsorption, on bare W(110): AlMe₃ monomer dissociates at its bond to Me", "sort": "dissociative adsorption", "process": "Steps of this sort occur in chemical vapour and atomic layer deposition. These molecules and this surface are one of many combinations that were calculated for comparison, and need not be a working process.", "equation": "AlMe₃ → AlMe₂* + Me*", "notation": "A star marks what is bound to the surface. Me is methyl. AlMe₃ arrives as a monomer. Such compounds can form dimers or chains, and the energies leave out what it takes to part those.", "surface": "bare W(110)", "molecules": ["AlMe₃, trimethylaluminium (TMA)"], "series": [{"series": "on several surfaces: AlMe₃ monomer dissociates at its bond to Me", "what_changes": "the surface", "here": "bare W(110)"}, {"series": "on bare W(110): MMe₃ dissociates at its bond to Me", "what_changes": "the central atom M", "here": "Al (monomer)"}, {"series": "on bare W(110): AlL₃ dissociates at its bond to L", "what_changes": "the ligand L", "here": "Me (monomer)"}, {"series": "on bare W(110): a precursor of Al dissociates at its bond to Me", "what_changes": "the rest of the precursor", "here": "AlMe₃ monomer"}, {"series": "on bare W(110): AlMe₃ monomer loses one Me after another, the first as it arrives from the gas", "what_changes": "the number of ligands already lost", "here": 0}], "method": {"slab": "The slab was cut from the bulk crystal, with 4 atomic layers. The lowest 2 are held at the bulk's places. The cell has r²SCAN+rVV10's own lattice constants. For this record DFT relaxed all but the 32 held atoms of the slab's 64 (W₆₄), in a periodic cell of 10.95 by 10.95 Å at 109° (1.13 nm²) that is 25 Å high.", "dft": "Plane-wave PAW DFT in our DFT code, with a cutoff of 510 eV (around which the plane waves fade out), a 3×3 mesh of k-points centred on Γ, Gaussian smearing of 0.2 eV and a dipole correction. Each gas is one molecule in a box, at the same cutoff. Structures were converged on r²SCAN+rVV10's own forces, to 0.03 eV/Å unless a doubt says otherwise, by our optimiser, in which a learned potential only chooses the next point. Each energy is then a single point with a search for lower electronic states, magnetic ones included. The values in rev-vdW-DF2 and RPBE are such single points on r²SCAN+rVV10's structures, and not those methods' own minima or saddles. RPBE has no dispersion term, so can put a state that dispersion binds, as it does a large adsorbed molecule, far too high.", "search": "Paths were searched with the potential PET-MAD (PET-MAD-S 1.6, learned from r²SCAN without spin), with D3(BJ) added. From 6 choices of reacting atoms it relaxed 223 poses with the bonds half made, tried to climb from 35 of them to saddles, and drove the bonds from 20 other starts, and found 17 paths, repeats included. The choices were of these sorts: over one W atom; with the molecule's Al brought to a W atom bonded to ten W, and its C to a W atom bonded to ten W. A second learned potential made 154 further searches for saddles and relaxed 200 poses of the adsorbed gas. 6 of the lowest paths were then tried in DFT. The record gives one that runs downhill from the gas if there is one, and otherwise the lowest, preferring those without side reactions. A lower path, or another reaction altogether, may exist. Any barrier between the gas and the path's start wasn't searched for in DFT.", "zero_point_terms": "They are harmonic, from the vibrations of 15 atoms at and around the reacting bonds, with all the others held. Each is for r²SCAN+rVV10's own states, and needn't suit a method whose value is between others.", "warnings": "The optimiser's points go through the program's interface for dynamics, which can warn of a trajectory's energy whenever the search jumps to an unrelated structure. A real change of electronic state at a given structure shows against its single point, and is then listed as a doubt."}, "known_errors": ["This sort of step missed our check against measurements. Against 10 barriers from the gas to the dissociation of H₂, CH₄ and NH₃ on elemental metals, derived from experiments, r²SCAN+rVV10 was off by 0.34 eV on average (55% of their mean size), and too low in 9. Of 24 differences over 0.3 eV between those cases, r²SCAN+rVV10 had the right sign in 24, and was off by 0.26 eV (35%) on average. Most of the references are for a rigid face, where ours relaxes. That of H₂ on Ru is on the way in from the gas, where ours is a later saddle. No precursor was checked.", "In 97 random steps of this kind, searched with one potential, a second search with twice the tries found a path more than 0.1 eV lower, or one with no barrier, in 16, where barriers averaged 0.9 eV. Three slower ones hadn't ended, and neither search can find a mechanism that wasn't among its routes.", "On our structures, mostly of non-metals, VASP's single points repeated 133 of r²SCAN+rVV10's barriers to 0.008 eV on average (1% of their mean size), and 159 reaction energies to 0.012 eV (1%). A finer k-mesh moved such values by under 0.01 eV on average (under 1%), and by 0.17 eV at most.", "Energies are electronic ones, extrapolated to no smearing, with no zero-point, thermal or entropy terms and no spin–orbit coupling. They hold for this slab and coverage, and the slab's size wasn't varied for this case."], "reacting_bonds": {"site_and_mechanism": "with the molecule's Al brought to a W atom bonded to ten W, and its C to a W atom bonded to ten W", "bonds_to_break": ["Al65–C70"], "pairs_that_the_search_drew_together": ["Al65–W52", "C70–W53"]}, "outcome": "No barrier was found along this path. DFT followed it downhill to the reacted state. It starts 2.21 eV below the reactants apart, with the gas's nearest atom 2.3 Å from one of the surface's. That took a rough scan of the bonds' lengths out of a shallow minimum, which rose by no more than 0.02 eV. The gas can also stay whole, as the adsorbed complex, and the barrier from that is unknown.", "values": [{"quantity": "barrier from the path's start to its end", "definition": "No saddle was found, in r²SCAN+rVV10. The other methods didn't test that.", "eV": {"r²SCAN+rVV10": 0.0}}, {"quantity": "adsorption energy", "definition": "The energy of the adsorbed complex less that of the reactants apart. It's negative where the gas binds, before it reacts. Only places near the reacting sites were searched.", "eV": {"r²SCAN+rVV10": -2.26, "rev-vdW-DF2": -1.84, "RPBE": -0.54}, "agreement": "The slab's 2 methods with dispersion agree on the sign, and span 0.42 eV, or 19% of r²SCAN+rVV10's value. RPBE, without dispersion, has the same sign as r²SCAN+rVV10.", "zero_point_term_to_add_eV": {"r²SCAN+rVV10": 0.0}}, {"quantity": "reaction energy", "definition": "The energy of the path's end less that of the reactants apart. It's negative where the step releases energy. The product is the minimum in which this path ends, and may not be the lowest.", "eV": {"r²SCAN+rVV10": -2.92, "rev-vdW-DF2": -2.48, "RPBE": -1.24}, "agreement": "The slab's 2 methods with dispersion agree on the sign, and span 0.44 eV, or 15% of r²SCAN+rVV10's value. RPBE, without dispersion, has the same sign as r²SCAN+rVV10.", "zero_point_term_to_add_eV": {"r²SCAN+rVV10": -0.02}}], "notes": ["A separate search over sites and conformers found no product of this equation alone that lies more than 0.05 eV below this path's.", "DFT's first path had no barrier, and ended on the surface, before anything left, at -2.92 eV from the reactants apart in r²SCAN+rVV10. It then tried the proposed paths whose products the potential put lower. That gave a path whose saddles and end reach -2.17 eV, and whose last energy, with any further reactions, is -2.91 eV. It was less sound or not clearly better, so this record gives the first. The first's last energy is -2.92 eV."], "states": {"about": "All of these are r²SCAN+rVV10's, unless a key names another method. An atom's number is its place in the cell, and a bonded neighbour is any atom within about 1.3 times the sum of the covalent radii, which at a saddle can be a mere contact. Energies count from the surface before the step, with any arriving gas far away. Where a molecule has no bound empty level, its LUMO is a state of its box. A d band's centre is taken from 10 eV below the Fermi level to 5 eV above. The dipole is the whole cell's, and is positive where its positive end is on top.", "in_order": [{"state": "the surface before the step", "is": "a minimum", "bonded_neighbours_Å": {"W52": "10 W at 2.68 to 3.16", "W53": "10 W at 2.68 to 3.16"}, "bader_charges_e": {"W52": -0.06, "W53": -0.06}, "work_function_eV": 4.99, "d_band_centres_from_the_fermi_level_eV": {"W52": -0.2, "W53": -0.2}, "dipole_e_Å": 0.06}, {"state": "the arriving gas", "is": "a molecule of AlC₃H₉", "lengths_Å": {"Al65–C70": 1.95}, "bonded_neighbours_Å": {"Al65": "C66 1.95, C70 1.95, C74 1.95", "C70": "H71 1.09, H72 1.09, H73 1.10, Al65 1.95"}, "bader_charges_e": {"Al65": 2.35, "C70": -0.75}, "homo_lumo_gap_eV": {"r²SCAN+rVV10": 5.74}}, {"state": "the adsorbed complex", "is": "a minimum off the path, the lowest that was found with the gas whole, which may lie at another site", "energy_eV": -2.26, "lengths_Å": {"Al65–C70": 2.01, "Al65–W64": 2.69, "Al65–W63": 2.72}, "bonded_neighbours_Å": {"W63": "C66 2.64, Al65 2.72, 10 W at 2.73 to 3.25", "W64": "C70 2.55, Al65 2.69, 10 W at 2.73 to 3.19", "Al65": "C66 2.00, C74 2.00, C70 2.01, W64 2.69, W63 2.72, W52 2.72", "C70": "H73 1.09, H71 1.09, H72 1.12, Al65 2.01, W64 2.55"}, "bader_charges_e": {"W63": 0.02, "W64": -0.09, "Al65": 2.31, "C70": -0.78, "sum over the atoms from the gas": 0.02}, "work_function_eV": 4.19, "dipole_e_Å": 0.56, "other_bonds_since_the_reactants": "W52–C74, W63–Al65, W63–C66, W64–Al65 and W64–C70 formed"}, {"state": "the path's start", "is": "a minimum", "energy_eV": -2.21, "lengths_Å": {"Al65–C70": 2.15, "Al65–W52": 2.77, "C70–W53": 2.39}, "other_bonds_since_the_reactants": "W49–Al65, W52–C74 and W53–Al65 formed"}, {"state": "the path's end", "is": "a minimum", "energy_eV": -2.92, "lengths_Å": {"Al65–C70": 4.72, "Al65–W52": 2.77, "C70–W53": 2.28}, "bonded_neighbours_Å": {"W52": "C74 2.37, 10 W at 2.75 to 3.25, Al65 2.77", "W53": "C70 2.28, 10 W at 2.68 to 3.20", "Al65": "C66 1.96, C74 2.12, W49 2.70, W64 2.74, W52 2.77, W61 3.19", "C70": "H71 1.12, H72 1.12, H73 1.12, W53 2.28, W56 2.42, W57 2.42"}, "bader_charges_e": {"W52": 0.22, "W53": 0.19, "Al65": 1.91, "C70": -0.6, "sum over the atoms from the gas": -0.07}, "work_function_eV": 4.4, "dipole_e_Å": 0.42, "other_bonds_since_the_reactants": "W49–Al65, W52–C74, W56–C70, W57–C70, W61–Al65 and W64–Al65 formed"}]}, "structures": {"about": "Positions in Å of the reacting groups and the atoms that hold them, with the vacuum along +z. The slab is periodic in its plane, so two bonded atoms may be printed a cell apart. The minima and saddles are r²SCAN+rVV10's.", "the path's start": "W49 3.65 5.17 12.63; W52 4.55 2.57 12.78; W53 6.40 5.17 12.78; W56 7.32 2.56 12.61; W57 -1.80 5.16 12.63; W61 0.92 5.16 12.64; W64 1.82 2.58 12.64; Al65 4.88 4.30 14.91; C66 3.94 5.17 16.39; H67 4.34 4.85 17.36; H68 2.87 4.92 16.38; H69 4.02 6.26 16.34; C70 6.87 5.08 15.12; H71 6.74 6.06 15.59; H72 7.94 4.94 14.96; H73 6.71 4.34 15.93; C74 4.84 2.28 15.24; H75 4.00 2.25 15.95; H76 4.71 1.33 14.68; H77 5.78 2.13 15.78", "the path's end": "W49 3.69 5.22 12.60; W52 4.53 2.58 12.84; W53 6.38 5.19 12.66; W56 7.34 2.60 12.66; W57 -1.80 5.14 12.68; W61 0.91 5.13 12.68; W64 1.79 2.53 12.61; Al65 2.94 3.79 14.75; C66 2.24 4.22 16.53; H67 3.03 4.54 17.21; H68 1.76 3.34 16.97; H69 1.49 5.01 16.47; C70 7.61 4.30 14.36; H71 6.81 4.85 14.90; H72 8.57 4.70 14.79; H73 7.56 3.25 14.76; C74 4.57 2.52 15.21; H75 4.00 1.82 15.83; H76 5.36 1.88 14.75; H77 5.11 3.22 15.85"}, "run_times": ["search for the step's paths with the learned potential PET-MAD and D3(BJ) (77 atoms): 2,055 s on 16 vCPUs (AMD EPYC).", "first guesses at the step's saddles with the learned potential PET-MAD and D3(BJ) (77 atoms): 416 s on 16 vCPUs (AMD EPYC).", "searches for saddles and their ends with a learned potential, and not DFT, 3 runs (77 atoms): 25 to 192 s each on one shared H100.", "turning groups about their bonds, with no energies: 2 s on 4 vCPUs (AMD EPYC).", "relaxations with a learned potential, and not DFT, 2 runs (77 atoms): 20 to 35 s each on one shared H100.", "checks of the proposed structures with the learned potential PET-MAD and D3(BJ), 2 runs (77 atoms): 14 to 60 s each on 8 vCPUs (Intel Xeon).", "r²SCAN+rVV10 relaxation in our DFT code, with the learned potential PET-MAD choosing the steps, 9 runs (64 to 77 atoms): 88 to 572 s each on 16 vCPUs (AMD EPYC, Intel Xeon).", "r²SCAN+rVV10 single point in our DFT code, with a search for lower electronic states, 15 runs (64 to 77 atoms): 454 to 924 s each on 16 vCPUs (AMD EPYC, Intel Xeon).", "r²SCAN+rVV10 relaxation of a molecule in our DFT code, with the learned potential PET-MAD choosing the steps (13 atoms): 20 s on 8 vCPUs (AMD EPYC).", "r²SCAN+rVV10 single point of a molecule in our DFT code, with a search for lower electronic states (13 atoms): 33 s on 8 vCPUs (AMD EPYC).", "r²SCAN+rVV10 search for saddles and their ends in our DFT code, with the learned potential PET-MAD choosing the steps, 2 runs (77 atoms): 4,226 to 15,345 s each on 16 vCPUs (AMD EPYC, Intel Xeon).", "search for the lowest product with the learned potential PET-MAD and D3(BJ) (77 atoms): 327 s on 16 vCPUs (AMD EPYC).", "rev-vdW-DF2 single point of a molecule in our DFT code, with a search for lower electronic states (13 atoms): 16 s on 8 vCPUs (AMD EPYC).", "RPBE single point of a molecule in our DFT code, with a search for lower electronic states (13 atoms): 9 s on 8 vCPUs (AMD EPYC).", "rev-vdW-DF2 single point in our DFT code, with a search for lower electronic states (64 atoms): 357 s on 16 vCPUs (AMD EPYC).", "RPBE single point in our DFT code, with a search for lower electronic states (64 atoms): 319 s on 16 vCPUs (AMD EPYC).", "rev-vdW-DF2 single points on 2 structures in our DFT code, with a search for lower electronic states (77 atoms): 831 s on 16 vCPUs (Intel Xeon).", "RPBE single points on 2 structures in our DFT code, with a search for lower electronic states (77 atoms): 905 s on 16 vCPUs (AMD EPYC).", "r²SCAN+rVV10 force constants by finite differences in our DFT code, 7 runs (64 to 77 atoms): 319 to 4,455 s each on 16 vCPUs (AMD EPYC).", "r²SCAN+rVV10 force constants by finite differences in our DFT code (13 atoms): 259 s on 8 vCPUs (AMD EPYC).", "rev-vdW-DF2 single points on 3 structures in our DFT code, with a search for lower electronic states (77 atoms): 1,281 s on 16 vCPUs (AMD EPYC).", "RPBE single points on 3 structures in our DFT code, with a search for lower electronic states (77 atoms): 1,145 s on 16 vCPUs (AMD EPYC)."]}